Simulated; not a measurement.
{"title": "HF turning OH into H₂O, with a second HF as the proton's relay, on amorphous Ta₂O₅ with 4.7 OH per nm²", "sort": "an anion's removal by an acid", "process": "chemical etching, by neutral molecules or atoms in a vacuum, with no ions, light or solvent", "equation": "*Ta + *OH + HF(g) + HF(g) → *Ta–F + HF(g) + H₂O(g)", "notation": "A star marks an atom that is bound to the rest of the solid, a dot a dangling bond, and (g) one molecule or atom in the gas.", "surface": "amorphous Ta₂O₅ with 4.7 OH per nm².", "molecules": ["HF, hydrogen fluoride"], "series": [{"series": "A molecule parts over two of the surface's atoms (the etchant: HF; the surface: amorphous Ta₂O₅ with 4.7 OH per nm²; the atoms to which its halves are drawn: Ta and OH)", "what_changes": "the proton's relay", "here": "HF"}, {"series": "A molecule parts over two of the surface's atoms (the etchant: HF; the proton's relay: HF; the atoms to which its halves are drawn: a cation and OH)", "what_changes": "the surface and its site", "here": "amorphous Ta₂O₅ with 4.7 OH per nm²; Ta and OH"}], "method": {"slab": "The slab was cut from a glass that the learned potential PET-MAD-S 1.6 quenched from the melt, and that r²SCAN+rVV10 relaxed to zero stress. Its lower part is held, and carries three split water molecules. That potential placed the water, and annealed the slab, and r²SCAN+rVV10 then chose among several forms. For this record DFT relaxed all but the 49 held atoms of the slab's 102 (Ta₂₄H₁₂O₆₆), in a periodic cell of 11.13 by 11.42 Å at 92° (1.27 nm²) that is 30 Å high. The cell's sides and the held atoms' places were set beforehand, with our DFT code, another plane-wave PAW code.", "dft": "Plane-wave PAW DFT in VASP 6.6.1, with a cutoff of 500 eV, the Γ point alone, Gaussian smearing of 0.01 eV and a dipole correction. Each gas is one molecule in a box, at the same cutoff. The PAW datasets are VASP's F_GW_new, H_GW, O_GW_new and Ta_sv_GW, whose projectors are applied in real space on slabs. Structures were converged on r²SCAN+rVV10's own forces, to 0.03 eV/Å unless a doubt says otherwise, by our optimiser, in which a learned potential only chooses the next point. A few later relaxations took BFGS steps instead. Each energy is then a single point from a fresh start, with its total moment held at a whole number. Where a closed shell on a slab had orbitals that polarise easily, or a narrow gap, a start with opposed moments was tried too, and a triplet if that won, if the gap was narrow or, in r²SCAN+rVV10, if one atom had filled and empty levels close together. A molecule with a small gap was tried at other total moments. Other methods began from r²SCAN+rVV10's moments, and on a slab kept an open shell's total. The lowest state is given, and that search can miss a lower one. The values in HSE06-D3(BJ), rev-vdW-DF2 and RPBE are such single points on r²SCAN+rVV10's structures, and not those methods' own minima or saddles. RPBE has no dispersion term, so can put a state that dispersion binds, as it does a large adsorbed molecule, far too high. Short launches in RPBE start each run, seed its spins, and print the charges of r²SCAN+rVV10's orbitals, which they then hold still. Their energies and forces, of which VASP can warn, aren't used. HSE06's exact exchange is on VASP's coarser grid (PRECFOCK = Fast), which by an estimate puts about 1% of such cases off by 0.02 to 0.05 eV, or over 10% of a small value.", "search": "Paths were searched with the potential PET-MAD (PET-MAD-S 1.6, learned from r²SCAN without spin), with D3(BJ) added. From 10 choices of reacting atoms it relaxed 179 poses with the bonds half made, tried to climb from 30 of them to saddles, and drove the bonds from 16 other starts, and found 11 paths, repeats included. The choices were of these sorts: over two bonded atoms; over two atoms that aren't bonded. 6 of the lowest paths were then tried in DFT. The record gives one that runs downhill from the gas if there is one, and otherwise the lowest, preferring those without side reactions. Each saddle has a negative curvature in DFT, and was followed down on both sides. A lower path, or another reaction altogether, may exist. Any barrier between the gas and the path's start wasn't searched for in DFT. Beside those counts, a second search from 40 new starts, with another learned potential, offered DFT two further paths. The path that is given came from it. The lowest product was also sought by a second search, from new starts.", "zero_point_terms": "They are harmonic, from the vibrations of 11 atoms at and around the reacting bonds, with all the others held. DFT's are from central differences of 0.03 Å, which soften the turning of an X–H, so that a free H₂'s or HF's reads up to about 200i cm⁻¹. "}, "known_errors": ["This sort of step hasn't been checked against measurements. Where 17 saddles from the same search were set against experiments, mostly for small molecules on silicon and metals, r²SCAN+rVV10's energy from the gas was off by 0.38 eV on average (70% of their mean size), and too low in 16. These checks, and any counts of repeated searches, are from calculations in our DFT code, another code. The quickest 26 of 28 steps that were searched afresh in both codes had the same sort of outcome, though in one a search found only a part of the path. Their r²SCAN+rVV10 barriers and other energies differed by a mean 0.018 eV (under 2%), and by at most 0.05 eV but for two reaction energies (0.13 and 0.28 eV), whose searches probably found different products. The other 2 weren't compared.", "In a random 44 steps with a whole barrier, a harder search from another seed moved that by a mean 0.04 eV (3%), and lowered no highest saddle by over 0.05 eV, but in two it found only a barrier 0.3 or 0.5 eV (5 or 48%) higher. Of eight with a partial or stray path, it lowered one by 1.05 eV (75% of those barriers' mean). Of 11 with no barrier, it gave a saddle in one. ", "Energies are electronic ones, extrapolated to no smearing, with no zero-point, thermal or entropy terms and no spin–orbit coupling. They hold for this slab and coverage, and the slab's size wasn't varied for this case."], "doubts": ["This is one patch of 1.3 nm² of one glass, whose sites differ from each other and from other patches'.", "Some of these results are doubtful; see the notes after them."], "reacting_bonds": {"mechanism_searched": "The molecule's F goes to Ta. Its H goes to OH, which leaves as H₂O. The proton goes by way of a second HF, which takes it and gives up one of its own.", "site_and_mechanism": "over two bonded atoms", "bonds_to_form": ["Ta72–F103", "F105–H104", "O82–H106"], "bonds_to_break": ["F103–H104", "F105–H106"], "bonds_free_to_break_or_stay": ["O82–Ta72"]}, "outcome": "One saddle was found on the path. The step's largest rise is from the path's end to the products apart. From the lowest adsorbed product found, which lies off the path, the desorption needs 1.46 eV in r²SCAN+rVV10, which is more than any rise on the path.", "values": [{"quantity": "barrier", "definition": "The energy of the saddle less that of the adsorbed complex. The path itself starts 0.40 eV above the latter, and no barrier between those two was calculated.", "eV": {"r²SCAN+rVV10": 0.45, "HSE06-D3(BJ)": 0.55, "rev-vdW-DF2": 0.49, "RPBE": 0.54}, "agreement": "The slab's 3 methods with dispersion span 0.10 eV, or 22% of r²SCAN+rVV10's value.", "zero_point_term_to_add_eV": {"r²SCAN+rVV10": 0.03}}, {"quantity": "saddle's energy from the gas", "definition": "The energy of the saddle less that of the reactants apart. It's negative where the saddle lies below the gas's level.", "eV": {"r²SCAN+rVV10": -0.99, "HSE06-D3(BJ)": -0.8, "rev-vdW-DF2": -0.86, "RPBE": -0.34}, "agreement": "The slab's 3 methods with dispersion agree on the sign, and span 0.19 eV, or 19% of r²SCAN+rVV10's value. RPBE, without dispersion, has the same sign as r²SCAN+rVV10.", "zero_point_term_to_add_eV": {"r²SCAN+rVV10": 0.17}}, {"quantity": "reverse barrier", "definition": "The energy of the saddle less that of the path's end.", "eV": {"r²SCAN+rVV10": 0.78, "HSE06-D3(BJ)": 0.74, "rev-vdW-DF2": 0.74, "RPBE": 0.78}, "agreement": "The slab's 3 methods with dispersion span 0.04 eV, or 5% of r²SCAN+rVV10's value.", "zero_point_term_to_add_eV": {"r²SCAN+rVV10": -0.06}}, {"quantity": "largest rise", "definition": "Each method's own largest rise from one state to a later one, between the reactants and the products, among the states that it calculated. In r²SCAN+rVV10 it's from the path's end to the products apart.", "eV": {"r²SCAN+rVV10": 1.36, "HSE06-D3(BJ)": 1.17, "rev-vdW-DF2": 1.19, "RPBE": 0.63}, "agreement": "The slab's 3 methods with dispersion span 0.19 eV, or 14% of r²SCAN+rVV10's value.", "zero_point_term_to_add_eV": {"r²SCAN+rVV10": -0.19}}, {"quantity": "adsorption energy", "definition": "The energy of the adsorbed complex less that of the reactants apart. It's negative where the gas binds, before it reacts. Only places near the reacting sites were searched.", "eV": {"r²SCAN+rVV10": -1.44, "HSE06-D3(BJ)": -1.35, "rev-vdW-DF2": -1.34, "RPBE": -0.88}, "agreement": "The slab's 3 methods with dispersion agree on the sign, and span 0.10 eV, or 7% of r²SCAN+rVV10's value. RPBE, without dispersion, has the same sign as r²SCAN+rVV10.", "zero_point_term_to_add_eV": {"r²SCAN+rVV10": 0.15}}, {"quantity": "reaction energy", "definition": "The energy of the products apart less that of the reactants apart. It's negative where the step releases energy. The surface after was relaxed from this path's end, and may not be in its lowest form.", "eV": {"r²SCAN+rVV10": -0.41, "HSE06-D3(BJ)": -0.37, "rev-vdW-DF2": -0.41, "RPBE": -0.49}, "agreement": "The slab's 3 methods with dispersion agree on the sign, and span 0.04 eV, or 10% of r²SCAN+rVV10's value. RPBE, without dispersion, has the same sign as r²SCAN+rVV10.", "zero_point_term_to_add_eV": {"r²SCAN+rVV10": 0.04}}, {"quantity": "reaction energy to the lowest product found", "definition": "The same equation's energy, to the lowest product of a separate search over sites and conformers, which a learned potential proposed and DFT relaxed. No path to that product was calculated. This case's series take this value. Its route or site: over two bonded atoms. In it Ta76 is bonded to O80, O58, F103, O81, O55 and O65; F103 is bonded to Ta76.", "eV": {"r²SCAN+rVV10": -0.56, "HSE06-D3(BJ)": -0.52, "rev-vdW-DF2": -0.52, "RPBE": -0.65}, "agreement": "The slab's 3 methods with dispersion agree on the sign, and span 0.04 eV, or 7% of r²SCAN+rVV10's value. RPBE, without dispersion, has the same sign as r²SCAN+rVV10."}, {"quantity": "reaction energy before anything leaves", "definition": "The energy of the path's end less that of the reactants apart. In r²SCAN+rVV10 the path's end lies 0.11 eV above the lowest adsorbed product found.", "eV": {"r²SCAN+rVV10": -1.77, "HSE06-D3(BJ)": -1.54, "rev-vdW-DF2": -1.6, "RPBE": -1.12}, "agreement": "The slab's 3 methods with dispersion agree on the sign, and span 0.23 eV, or 13% of r²SCAN+rVV10's value. RPBE, without dispersion, has the same sign as r²SCAN+rVV10.", "zero_point_term_to_add_eV": {"r²SCAN+rVV10": 0.23}}, {"quantity": "desorption energy of what leaves", "definition": "The energy of the products apart less that of the path's end. It includes the surface's relaxation afterwards, and no barrier to it was searched for. In r²SCAN+rVV10 the path's end lies 0.11 eV above the lowest adsorbed product found.", "eV": {"r²SCAN+rVV10": 1.36, "HSE06-D3(BJ)": 1.17, "rev-vdW-DF2": 1.19, "RPBE": 0.63}, "agreement": "The slab's 3 methods with dispersion agree on the sign, and span 0.19 eV, or 14% of r²SCAN+rVV10's value. RPBE, without dispersion, has the same sign as r²SCAN+rVV10.", "zero_point_term_to_add_eV": {"r²SCAN+rVV10": -0.19}}, {"quantity": "reaction energy to the lowest adsorbed product found", "definition": "The energy of a lower form of the path's end less that of the reactants apart. DFT had met it in this case's searches, and relaxed it again, but no path to it is given. The atoms that are to leave lie up to 5.2 Å from their places at the path's end, and the others up to 1.7 Å. No bond's length differs by over 15%.", "eV": {"r²SCAN+rVV10": -1.88, "HSE06-D3(BJ)": -1.65, "rev-vdW-DF2": -1.7, "RPBE": -1.17}, "agreement": "The slab's 3 methods with dispersion agree on the sign, and span 0.23 eV, or 12% of r²SCAN+rVV10's value. RPBE, without dispersion, has the same sign as r²SCAN+rVV10.", "zero_point_term_to_add_eV": {"r²SCAN+rVV10": 0.24}}, {"quantity": "desorption energy from the lowest adsorbed product found", "definition": "The energy of the products apart less that of this adsorbed product. It includes the surface's relaxation afterwards, and no barrier to it was searched for. It ends at the path's own surface after the step.", "eV": {"r²SCAN+rVV10": 1.46, "HSE06-D3(BJ)": 1.28, "rev-vdW-DF2": 1.29, "RPBE": 0.68}, "agreement": "The slab's 3 methods with dispersion agree on the sign, and span 0.18 eV, or 12% of r²SCAN+rVV10's value. RPBE, without dispersion, has the same sign as r²SCAN+rVV10.", "zero_point_term_to_add_eV": {"r²SCAN+rVV10": -0.2}}], "rate_constants": {"about": "log₁₀ of rates in s⁻¹ over one saddle at one site, by harmonic transition-state theory. Each takes its method's energies, and r²SCAN+rVV10's quantum vibrations of the atoms that the zero-point terms cover, with those under 50 cm⁻¹ raised to that. The spread is that of the methods with dispersion. It isn't the whole error, since tunnelling, other paths, anharmonic motion and the other atoms' entropy are left out. None is given where a barrier is too low for the theory, or from a molecule that the method binds by under 3kT. They haven't been checked against measurements, and aren't rates of growth or etching.", "tables": [{"of": "From the adsorbed complex over the saddle. The molecule can desorb instead, so this doesn't rank gases by how readily they react. The products lie above this saddle, so the whole step can be far slower.", "rates": [{"celsius": 25, "log10_per_second": {"r²SCAN+rVV10": 4.5, "HSE06-D3(BJ)": 2.8, "rev-vdW-DF2": 3.8, "RPBE": 2.9}, "spread_in_decades": 1.7}, {"celsius": 250, "log10_per_second": {"r²SCAN+rVV10": 8.1, "HSE06-D3(BJ)": 7.2, "rev-vdW-DF2": 7.7, "RPBE": 7.3}, "spread_in_decades": 0.9}, {"celsius": 600, "log10_per_second": {"r²SCAN+rVV10": 10.1, "HSE06-D3(BJ)": 9.6, "rev-vdW-DF2": 9.9, "RPBE": 9.6}, "spread_in_decades": 0.5}]}, {"of": "Backwards from the path's end over the saddle. The molecule can desorb instead, so this doesn't rank gases by how readily they react.", "rates": [{"celsius": 25, "log10_per_second": {"r²SCAN+rVV10": 0.4, "HSE06-D3(BJ)": 1.0, "rev-vdW-DF2": 1.0, "RPBE": 0.3}, "spread_in_decades": 0.6}, {"celsius": 250, "log10_per_second": {"r²SCAN+rVV10": 5.6, "HSE06-D3(BJ)": 6.0, "rev-vdW-DF2": 6.0, "RPBE": 5.6}, "spread_in_decades": 0.4}, {"celsius": 600, "log10_per_second": {"r²SCAN+rVV10": 8.4, "HSE06-D3(BJ)": 8.6, "rev-vdW-DF2": 8.6, "RPBE": 8.4}, "spread_in_decades": 0.2}]}]}, "notes": ["In the potential, 1 of the 11 paths that were found reached the product with no saddle."], "states": {"about": "All of these are r²SCAN+rVV10's, unless a key names another method. An atom's number is its place in the cell, and a bonded neighbour is any atom within about 1.3 times the sum of the covalent radii, which at a saddle can be a mere contact. Energies count from the surface before the step, with any arriving gas far away. An imaginary wavenumber is from DFT's curvature along a direction that the optimiser's model gave, so its size is roughly a lower limit. Stiff vibrations are the harmonic ones above 1300 cm⁻¹, of the atoms around the reacting bonds alone. A slab's gap and edges are those of the whole thin slab at its k-points, surface states and underside included, so they aren't the material's own. Where a molecule has no bound empty level, its LUMO is a state of its box. The dipole is the whole cell's, and is positive where its positive end is on top. Bader's charges are from VASP's smooth valence density, in basins that critic2 found, and in tests lay up to 0.23 e from those of our DFT code (about 6% of Si's, and 10% of H's). ", "in_order": [{"state": "the surface before the step", "is": "a minimum", "lengths_Å": {"O82–Ta72": 1.89}, "stiff_vibrations_per_cm": [3834], "bonded_neighbours_Å": {"Ta72": "O56 1.88, O82 1.89, O68 1.90, O66 1.91, O63 2.05", "O82": "H99 0.96, Ta72 1.89"}, "bader_charges_e": {"Ta72": 2.92, "O82": -1.21}, "gap_eV": {"r²SCAN+rVV10": 3.73, "HSE06-D3(BJ)": 4.8}, "band_edges_from_the_vacuum_eV": {"r²SCAN+rVV10": {"highest_filled": -6.64, "lowest_empty": -2.91}, "HSE06-D3(BJ)": {"highest_filled": -7.42, "lowest_empty": -2.62}}, "dipole_e_Å": 0.36}, {"state": "the first arriving gas", "is": "a molecule of HF", "lengths_Å": {"F103–H104": 0.92}, "stiff_vibrations_per_cm": [4055], "bonded_neighbours_Å": {"F103": "H104 0.92", "H104": "F103 0.92"}, "bader_charges_e": {"F103": -0.77, "H104": 0.77}, "homo_lumo_gap_eV": {"r²SCAN+rVV10": 9.72, "HSE06-D3(BJ)": 10.73}}, {"state": "the second arriving gas", "is": "a molecule of HF", "lengths_Å": {"F105–H106": 0.92}, "stiff_vibrations_per_cm": [4055], "bonded_neighbours_Å": {"F105": "H106 0.92", "H106": "F105 0.92"}, "bader_charges_e": {"F105": -0.77, "H106": 0.77}, "homo_lumo_gap_eV": {"r²SCAN+rVV10": 9.72, "HSE06-D3(BJ)": 10.73}}, {"state": "the adsorbed complex", "is": "a minimum off the path, the lowest that was found with the gas whole, which may lie at another site", "energy_eV": -1.44, "lengths_Å": {"F105–H104": 1.45, "F103–H104": 0.97, "F105–H106": 1.07, "H106–O94": 1.29, "F103–H99": 1.59}, "stiff_vibrations_per_cm": [1314, 1679, 3001, 3278], "bonded_neighbours_Å": {"O94": "H95 0.96, Ta77 2.04", "H99": "O82 0.99", "F103": "H104 0.97", "H104": "F103 0.97", "F105": "H106 1.07", "H106": "F105 1.07"}, "bader_charges_e": {"O94": -1.28, "H99": 0.72, "F103": -0.81, "H104": 0.8, "F105": -0.79, "H106": 0.72, "sum over the atoms from the gas": -0.08}, "gap_eV": {"r²SCAN+rVV10": 3.71, "HSE06-D3(BJ)": 4.77}, "dipole_e_Å": -0.16}, {"state": "the path's start", "is": "a minimum", "energy_eV": -1.04, "lengths_Å": {"Ta72–F103": 4.34, "F105–H104": 1.57, "O82–H106": 1.51, "F103–H104": 0.95, "F105–H106": 0.98, "O82–Ta72": 1.95}}, {"state": "the saddle", "is": "a saddle", "energy_eV": -0.99, "lengths_Å": {"Ta72–F103": 2.9, "F105–H104": 1.56, "O82–H106": 1.49, "F103–H104": 0.96, "F105–H106": 0.98, "O82–Ta72": 1.97}, "angles_deg": {"H104–F103–Ta72": 101, "O82–Ta72–F103": 67, "F103–H104–F105": 158, "H106–F105–H104": 87, "F105–H106–O82": 164, "Ta72–O82–H106": 121}, "stiff_vibrations_per_cm": [2822, 3342, 3799], "bonded_neighbours_Å": {"Ta72": "O56 1.88, O66 1.88, O68 1.91, O82 1.97, O63 2.03", "O82": "H99 0.96, Ta72 1.97", "F103": "H104 0.96", "H104": "F103 0.96", "F105": "H106 0.98", "H106": "F105 0.98"}, "bader_charges_e": {"Ta72": 2.93, "O82": -1.26, "F103": -0.81, "H104": 0.78, "F105": -0.79, "H106": 0.76}, "gap_eV": {"r²SCAN+rVV10": 3.71, "HSE06-D3(BJ)": 4.77}, "dipole_e_Å": 0.27}, {"state": "the path's end", "is": "a minimum", "energy_eV": -1.77, "lengths_Å": {"Ta72–F103": 1.95, "F105–H104": 0.95, "O82–H106": 0.98, "F103–H104": 1.58, "F105–H106": 1.73, "O82–Ta72": 2.26}, "stiff_vibrations_per_cm": [1614, 3401, 3525, 3817], "bonded_neighbours_Å": {"Ta72": "O56 1.87, O68 1.91, O66 1.92, O63 2.05, O82 2.26, F103 1.95", "O82": "H99 0.96, H106 0.98, Ta72 2.26", "F103": "Ta72 1.95", "H104": "F105 0.95", "F105": "H104 0.95", "H106": "O82 0.98"}, "bader_charges_e": {"Ta72": 3.0, "O82": -1.35, "F103": -0.71, "H104": 0.78, "F105": -0.79, "H106": 0.71}, "gap_eV": {"r²SCAN+rVV10": 3.69, "HSE06-D3(BJ)": 4.75}, "dipole_e_Å": 0.21}, {"state": "the surface after the step", "is": "a minimum", "lengths_Å": {"Ta72–F103": 1.86}, "bonded_neighbours_Å": {"Ta72": "F103 1.86, O56 1.87, O68 1.90, O66 1.90, O63 2.06", "F103": "Ta72 1.86"}, "bader_charges_e": {"Ta72": 2.95, "F103": -0.64}, "gap_eV": {"r²SCAN+rVV10": 3.72, "HSE06-D3(BJ)": 4.78}, "band_edges_from_the_vacuum_eV": {"r²SCAN+rVV10": {"highest_filled": -7.05, "lowest_empty": -3.33}, "HSE06-D3(BJ)": {"highest_filled": -7.83, "lowest_empty": -3.05}}, "dipole_e_Å": 0.07}, {"state": "the first leaving gas", "is": "a molecule of HF", "lengths_Å": {"F105–H104": 0.92}, "stiff_vibrations_per_cm": [4048], "bonded_neighbours_Å": {"H104": "F105 0.92", "F105": "H104 0.92"}, "bader_charges_e": {"H104": 0.78, "F105": -0.78}, "homo_lumo_gap_eV": {"r²SCAN+rVV10": 9.72, "HSE06-D3(BJ)": 10.73}}, {"state": "the second leaving gas", "is": "a molecule of H₂O", "lengths_Å": {"O82–H106": 0.96}, "stiff_vibrations_per_cm": [1637, 3785, 3887], "bonded_neighbours_Å": {"O82": "H99 0.96, H106 0.96", "H106": "O82 0.96"}, "bader_charges_e": {"O82": -1.24, "H106": 0.62}, "homo_lumo_gap_eV": {"r²SCAN+rVV10": 7.19, "HSE06-D3(BJ)": 7.96}}]}, "structures": {"about": "Positions in Å of the reacting groups and the atoms that hold them, with the vacuum along +z. The minima and saddles are r²SCAN+rVV10's. The slab is periodic in its plane, so two bonded atoms may be printed a cell apart.", "the path's start": "O56 9.38 3.14 14.73; O63 8.31 5.67 15.19; O66 6.28 4.23 15.14; O68 7.36 2.04 16.32; Ta72 7.98 3.75 15.81; O82 8.44 4.32 17.61; H99 8.47 3.69 18.34; F103 11.72 4.65 17.82; H104 11.13 5.40 17.87; F105 9.86 6.32 17.98; H106 9.22 5.59 17.86", "the saddle": "O56 9.35 3.10 14.72; O63 8.33 5.68 15.22; O66 6.34 4.19 15.14; O68 7.38 2.04 16.34; Ta72 8.02 3.78 15.87; O82 8.11 4.33 17.75; H99 7.85 3.70 18.43; F103 10.71 4.44 16.73; H104 10.53 5.19 17.30; F105 9.72 6.11 18.27; H106 8.98 5.47 18.18", "the path's end": "O56 9.31 3.17 14.72; O63 8.33 5.71 15.22; O66 6.35 4.20 15.11; O68 7.38 2.07 16.35; Ta72 8.04 3.81 15.94; O82 6.83 4.68 17.63; H99 5.87 4.61 17.60; F103 9.30 4.07 17.40; H104 9.01 4.43 18.91; F105 8.48 4.68 19.66; H106 7.15 4.70 18.56"}, "notes_on_the_results": {"doubts": ["The path's start lies 0.40 eV above the adsorbed complex. No path up to it was converged, so a higher saddle may lie there.", "Another proposed path, which might be lower, came to nothing in DFT. The path has a hump, at which no saddle was found.", "One of the potential's lowest adsorbed complexes reacted as DFT relaxed it, by this step or another, so there may be a way with no barrier."]}, "run_times": ["search for the step's paths with the learned potential PET-MAD and D3(BJ) (106 atoms): 4,908 s on 16 vCPUs (AMD EPYC).", "starts for a second search with the learned potential PET-MAD and D3(BJ) (106 atoms): 560 s on 8 vCPUs (AMD EPYC).", "searches for saddles and their ends with a learned potential, and not DFT (106 atoms): 159 s on one shared H100.", "single points on a second search's paths with the learned potential PET-MAD and D3(BJ) (106 atoms): 139 s on 4 vCPUs (Intel Xeon).", "r²SCAN+rVV10 relaxation in VASP, with the learned potential PET-MAD choosing the steps, 14 runs (101 to 106 atoms): 379 to 1,263 s each on 32 vCPUs (AMD EPYC, Intel Xeon).", "r²SCAN+rVV10 single point in VASP, after a rough start in RPBE, 19 runs (101 to 106 atoms): 206 to 988 s each on 32 vCPUs (AMD EPYC, Intel Xeon).", "r²SCAN+rVV10 relaxation of a molecule in VASP, with the learned potential PET-MAD choosing the steps, 3 runs (2 to 3 atoms): 71 to 112 s each on 8 vCPUs (AMD EPYC, Intel Xeon).", "r²SCAN+rVV10 single point of a molecule in VASP, after a rough start in RPBE, 3 runs (2 to 3 atoms): 80 to 102 s each on 8 vCPUs (AMD EPYC, Intel Xeon).", "r²SCAN+rVV10 search for saddles and their ends in VASP, with the learned potential PET-MAD choosing the steps (106 atoms): 29,361 s on 32 vCPUs (AMD EPYC).", "search for the lowest product with the learned potential PET-MAD and D3(BJ), 2 runs (104 to 106 atoms): 260 to 432 s each on 16 vCPUs (AMD EPYC, Intel Xeon).", "first guesses at the step's saddles with the learned potential PET-MAD and D3(BJ) (104 atoms): 375 s on 16 vCPUs (AMD EPYC).", "relaxations with a learned potential, and not DFT (101 atoms): 23 s on one shared H100.", "checks of the proposed structures with the learned potential PET-MAD and D3(BJ) (104 atoms): 67 s on 8 vCPUs (AMD EPYC).", "relaxations with the learned potential PET-MAD and D3(BJ) (101 atoms): 81 s on 8 vCPUs (AMD EPYC).", "rev-vdW-DF2 single point in VASP, after a rough start in RPBE, 7 runs (101 to 106 atoms): 281 to 446 s each on 16 vCPUs (AMD EPYC, Intel Xeon).", "RPBE single point in VASP, after a rough start in RPBE, 7 runs (101 to 106 atoms): 257 to 506 s each on 16 vCPUs (AMD EPYC, Intel Xeon).", "HSE06-D3(BJ) single point in VASP, after a rough start in RPBE, 7 runs (101 to 106 atoms): 728 to 4,757 s each on 32 vCPUs (AMD EPYC, Intel Xeon).", "rev-vdW-DF2 single point of a molecule in VASP, after a rough start in RPBE, 3 runs (2 to 3 atoms): 32 to 35 s each on 8 vCPUs (AMD EPYC, Intel Xeon).", "RPBE single point of a molecule in VASP, after a rough start in RPBE, 3 runs (2 to 3 atoms): 20 to 23 s each on 8 vCPUs (AMD EPYC).", "HSE06-D3(BJ) single point of a molecule in VASP, after a rough start in RPBE, 3 runs (2 to 3 atoms): 26 to 30 s each on 8 vCPUs (AMD EPYC, Intel Xeon).", "r²SCAN+rVV10 force constants by finite differences in VASP, 6 runs (101 to 106 atoms): 4,886 to 13,372 s each on 32 vCPUs (AMD EPYC, Intel Xeon).", "r²SCAN+rVV10 force constants by finite differences in VASP, 3 runs (2 to 3 atoms): 216 to 347 s each on 8 vCPUs (AMD EPYC, Intel Xeon).", "r²SCAN+rVV10 relaxation in VASP, by BFGS steps, 2 runs (101 to 106 atoms): 2,021 to 3,042 s each on 32 vCPUs (AMD EPYC)."]}